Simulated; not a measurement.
{"material": "amorphous Ga₄₈In₂₈Sn₂₄ oxide", "nominal_atomic_percent": {"Ga": 18.32, "In": 10.69, "O": 61.83, "Sn": 9.16}, "how_its_cells_were_made": "The learned potential PET-MAD-S 1.6 cooled 6 melts of about 99 atoms (starting temperature 3400 to 3900 K) at 74 to 85 K/ps, with its pressure corrected to DFT's, to 45% of their starting temperature, and then to 300 K in a few ps. VASP, in r²SCAN+rVV10 without spin, then relaxed each glass's atoms and volume at 0 K. Springs kept the hot anions from pairing. So fast a quench leaves more disorder than a real glass has, and the composition may really crystallise or unmix.", "cell": "Number 3 of 6. One cell's values scatter about the glass's.", "atoms_in_the_cell": {"Ga": 17, "In": 11, "O": 60, "Sn": 9}, "structure": {"method": "A learned potential's quench, last relaxed in r²SCAN+rVV10 by our DFT code.", "cubic_cell_side_angstrom": 10.537, "positions_angstrom": {"Ga": [[1.36, 4.07, 4.93], [2.58, 9.57, 1.27], [3.82, 6.85, 7.93], [0.31, 9.48, 3.74], [3.4, 2.39, 6.96], [0.86, 2.2, 1.92], [3.16, 8.57, 3.96], [8.81, 4.37, 9.76], [8.78, 4.14, 2.28], [8.08, 9.27, 6.44], [7.9, 6.3, 4.37], [6.18, 9.17, 4.42], [8.22, 6.9, 0.78], [0.66, 1.01, 6.31], [3.07, 4.23, 2.5], [3.02, 6.32, 0.31], [10.21, 10.26, 1.08]], "In": [[8.67, 1.24, 9.12], [0.28, 7.59, 9.87], [5.83, 9.64, 8.85], [9.11, 3.78, 6.46], [6.4, 2.33, 0.87], [1.44, 4.89, 7.94], [8.69, 1.16, 3.82], [3.39, 9.75, 6.76], [3.47, 2.48, 0.02], [7.94, 6.78, 7.8], [6.02, 3.38, 3.91]], "O": [[5.26, 5.78, 7.26], [1.98, 2.67, 3.51], [2.65, 1.17, 5.72], [6.73, 8.38, 7.49], [2.6, 3.99, 6.41], [3.74, 8.02, 0.8], [5.96, 9.06, 2.63], [9.75, 7.78, 1.41], [8.21, 2.75, 10.39], [1.26, 6.29, 0.69], [1.57, 10.22, 7.58], [10.04, 4.31, 8.41], [1.99, 3.49, 1.07], [4.19, 5.43, 1.43], [0.52, 5.45, 6.0], [7.24, 5.25, 9.17], [1.66, 5.25, 3.4], [10.31, 7.71, 4.27], [1.82, 8.94, 5.26], [7.49, 8.0, 4.95], [5.25, 1.57, 4.63], [4.36, 2.47, 2.07], [2.98, 0.45, 0.03], [4.03, 8.57, 8.43], [2.51, 2.37, 8.63], [9.18, 5.16, 0.82], [9.34, 5.42, 3.5], [7.13, 1.05, 2.35], [10.39, 1.39, 8.01], [3.2, 5.58, 9.15], [1.02, 9.42, 10.49], [8.34, 5.64, 6.17], [5.24, 3.2, 9.84], [6.3, 5.33, 4.61], [0.18, 2.77, 5.64], [4.26, 7.09, 3.64], [9.15, 9.94, 2.63], [6.12, 0.35, 10.46], [7.51, 2.87, 7.69], [9.54, 8.31, 7.01], [4.02, 4.18, 4.13], [4.9, 0.59, 7.47], [1.69, 8.34, 2.65], [6.67, 8.07, 0.33], [8.92, 7.05, 9.56], [8.75, 10.11, 10.47], [3.1, 6.82, 6.2], [10.16, 0.12, 5.06], [1.24, 7.07, 8.08], [7.27, 10.49, 5.18], [4.53, 9.22, 5.15], [0.2, 1.44, 0.21], [7.0, 3.82, 2.19], [3.5, 10.13, 2.87], [9.76, 2.64, 2.66], [7.73, 2.61, 5.09], [1.02, 0.29, 2.38], [5.11, 3.08, 6.74], [7.18, 6.54, 2.35], [7.63, 0.23, 7.65]], "Sn": [[0.62, 7.46, 6.14], [3.51, 1.38, 3.72], [5.95, 4.11, 8.24], [6.47, 1.46, 6.41], [0.37, 6.62, 2.6], [5.36, 7.21, 1.88], [4.48, 5.77, 5.24], [7.25, 9.87, 1.31], [1.38, 0.69, 9.27]]}}, "density": {"method": "The volume that VASP's r²SCAN+rVV10 gave after the learned potential's quench.", "known_error": "It was 4% from the measured density (root mean square) in 45 oxide glasses and dense films.", "g_per_cm3": 6.35}, "thermal_conductivity": {"method": "Calculated by the harmonic theory of Allen and Feldman, in r²SCAN+rVV10 without spin, by our plane-wave PAW DFT code. That relaxed the cell's atoms again at its volume, to 0.003 eV/Å, and found its force constants by perturbation theory, at 500 eV and Γ. They were interpolated to 4×4×4 wavevectors, with the long-ranged forces of the Born charges. A mode's diffusivity sums its couplings to the others by the heat flux, and we gave that sum's delta function a Gaussian's standard deviation of 1.1 meV, which is four spacings of the lower half of the modes. The modes have Bose–Einstein statistics, and the structure is frozen at every temperature. Anharmonicity, the long free paths of sound waves, any electrons' heat and a film's interfaces are left out.", "known_error": "It usually reads low, and it failed its check on films. For about 55 bulk oxide glasses at room temperature, it gave a median 0.8 of the measured value, and 0.65 to 1.1 for eight in ten. About a quarter of those were measured as diffusivities, which we multiplied by our own heat capacities. For 19 oxide and nitride films the median was 0.8 too, but that range was 0.5 to 1.6, and it predicted the changes between one laboratory's films no better than assuming none. In–Zn and In–Ga–Zn oxides read 0.45 to 0.75, and no oxide of Hf or Zr could be checked. Other temperatures are nearly unchecked, and the cold values can be much lower still, as Si₃N₄'s was at 100 K.", "cautions": ["Some of these results are doubtful; see the notes after them."], "at_300_k_w_per_m_k": 0.865, "along_x_y_and_z_at_300_k_w_per_m_k": [0.884, 0.85, 0.861], "by_temperature_w_per_m_k": {"100 K": 0.481, "150 K": 0.631, "200 K": 0.738, "250 K": 0.812, "300 K": 0.865, "400 K": 0.93, "500 K": 0.966, "600 K": 0.987}, "notes_on_the_results": {"cautions": ["In this cell, some interpolated modes away from Γ are imaginary, and are left out.", "In this cell, halving or doubling the Gaussian changes the value at 300 K by 14%.", "In this cell, halving or doubling the Gaussian changes the value at 100 K by 25%."]}}, "dielectric_response": {"method": "Perturbation theory in r²SCAN+rVV10 by our DFT code, on a shifted 2×2×2 mesh, with the ions' part from the harmonic modes at Γ. One soft mode can dominate that part in a cell.", "known_error": "These weren't themselves checked against measurements. In 356 oxide cells both constants were a median 2% above those of a method in VASP, whose static constant erred by about 25% against measured oxides. That one was 1.6 to 1.8 times too high for five of nine films with much La or Zr, and only 0.4 to 0.6 of the four highest measured constants, those of Nb₂O₅, SrTa₂O₆, LaLuO₃ and a bismuth borate.", "electronic_dielectric_constant": 4.15, "static_dielectric_constant": 16.6, "mean_born_charges_e": {"Ga": 3.05, "In": 3.29, "O": -2.07, "Sn": 4.04}}, "run_times": ["r²SCAN+rVV10 relaxation, perturbation theory with a field and Allen–Feldman sums in our DFT code (97 atoms): 536 s on 16 vCPUs (AMD EPYC)."]}